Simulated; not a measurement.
{"formula": "Zr2GaBi3", "space_group": "P-4m2", "property": "electric field gradients and quadrupole couplings", "method": {"name": "r²SCAN", "program": "dft", "known_error": "In our tests on 74 crystals, 83 quadrupole couplings of various elements lay typically 10% from the measured ones, and within 25% four times in five, though small ones can be far off."}, "notes": ["The gradients are for atoms at rest. Vzz is the tensor's principal value of largest size. A coupling is the size of eQVzz/h, for the isotope's tabulated quadrupole moment Q (Stone, IAEA, INDC(NDS)-0833, 2021, and for Bi arXiv:2503.19488). A site's number counts its element's sites in the structure's order. The gradients are calculated with harder PAW data than usual, which can change the gradients at elements other than Bi by about a tenth.", "Spin–orbit coupling is left out, which can move the gradients at and beside Bi. In our tests it moved some heavy elements' by next to nothing, and Bi's in Bi₂Se₃ by over half."], "caution": "Some of these results are doubtful; see the notes after them.", "structure": {"cell": {"a": 4.054, "c": 8.933}, "sites": [["Zr", "2g", 0, 0.5, 0.2582], ["Ga", "1a", 0, 0, 0], ["Bi", "1b", 0.5, 0.5, 0], ["Bi", "2g", 0, 0.5, 0.6186]], "relaxed_in": "r²SCAN", "starting_structure": "a calculated one from the Alexandria database"}, "values": {"sites": {"Zr": {"Vzz_1e21_V_per_m2": 1.57, "asymmetry": 0.33, "isotope": "91Zr", "quadrupole_coupling_size_MHz": 6.68, "highest_NQR_line_MHz": 1.97}, "Ga": {"Vzz_1e21_V_per_m2": -11.0, "asymmetry": 0.0, "isotope": "69Ga", "quadrupole_coupling_size_MHz": 45.3, "highest_NQR_line_MHz": 22.7}, "Bi1": {"Vzz_1e21_V_per_m2": -51.6, "asymmetry": 0.0, "Vzz_axis": "along c", "isotope": "209Bi", "quadrupole_coupling_size_MHz": 527, "highest_NQR_line_MHz": 87.8}, "Bi2": {"Vzz_1e21_V_per_m2": 19.0, "asymmetry": 0.25, "Vzz_axis": "along c (towards a neighbouring Zr)", "isotope": "209Bi", "quadrupole_coupling_size_MHz": 194, "highest_NQR_line_MHz": 32.2}}}, "ground_state": {"method": "r²SCAN", "program": "dft", "energy_above_hull_meV_per_atom": 49, "magnetic_order": "none"}, "notes_on_the_results": {"notes": ["By Löwdin's projections, Bi1's p orbital along the axis of Vzz holds 1.27 electrons, and the two across it 1.00 each on average; Bi2's p orbital along the axis of Vzz holds 1.12 electrons, and the two across it 1.18 each on average. These counts move charge from anions to cations, so they compare only between sites with like neighbours, and to about 0.03 electron. In our tests such counts followed large changes of a gradient, but not always those of about 10%.", "At Zr and Ga, a coarser mesh of k-points may change the gradient by up to a quarter, or by 0.04 × 10²¹ V/m² where it is small."]}, "run_times": {"this_property": ["r²SCAN single point with electric field gradients (6 atoms, 2,700 k-points, 800 eV cutoff): 33 s on 16 vCPUs (AMD EPYC).", "r²SCAN single point with electric field gradients (6 atoms, 1,210 k-points, 800 eV cutoff): 66 s on 4 vCPUs (AMD EPYC).", "r²SCAN single point (6 atoms, 576 k-points): 19 s on 4 vCPUs (AMD EPYC).", "Together these used 14 vCPU-minutes."]}}